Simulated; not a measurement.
{"formula": "C3H5N3S", "space_group": "P2_1/c", "property": "relaxed structure and formation energy", "method": {"name": "r²SCAN+rVV10", "program": "dft", "known_error": "On molecular and organic crystals with hydrogen in our tests, none with a Hubbard U, it put 14 formation energies 0.1 eV per atom below their measured enthalpies, and made volumes 5% too small, on average. Its competing phases and elements may have used any of our builds. Put on one zero, their energies agreed within 0.13 meV per atom in nine of ten, but about one magnetic run in fifty ended in another state."}, "notes": ["The hull is built from a list of measured and predicted phases of these elements, in the same method. Most of those were relaxed by a learned potential and then loosely by DFT, which in a few left the potential's cell as it was.", "The formation energy leaves out zero-point energy, which matters with so much hydrogen, and in our tests those of compounds rich in N–H bonds lay 0.06 to 0.19 eV per atom below their measured enthalpies.", "The cohesive energy is relative to free atoms, and not to free molecules.", "An organic compound can lie far above the hull and still keep, since its bonds change only over high barriers.", "The groups are judged by their atoms' distances, and leave out bonds to metals.", "A label such as C1 counts that element's sites, in the structure's order.", "The formation energy is relative to graphite, H₂ molecules, N₂ molecules and orthorhombic S₈.", "Our list of phases has no other structure of this formula, so none was compared.", "In a crystal of molecules, the gap in r²SCAN+rVV10 was typically 35 to 45% narrower than by G₀W₀ in our tests."], "values": {"formation_energy_eV_per_atom": -0.039, "energy_above_hull_meV_per_atom": 193, "cohesive_energy_eV_per_atom": 4.4, "band_gap_eV": 3.54, "gap_is_direct": false, "least_direct_gap_eV": 3.57, "density_g_per_cm3": 1.47, "volume_Å3_per_atom": 10.83, "magnetic_order": "none", "covalent_groups_of_non_metals_per_formula_unit": {"C3H5N3S": 1}, "dimensions_of_bonding": 0, "is_polar": false, "nearest_neighbours_Å": {"H–N": 1.03, "C–H": 1.09, "C–N": 1.29, "C–S": 1.75}, "neighbours": {"C1": "3 H at 1.09 Å and 1 C at 1.48 Å", "C2": "1 N at 1.29 Å, 1 C at 1.48 Å (N–C–C 124°) and 1 S at 1.75 Å", "C3": "2 N at 1.32 and 1.33 Å (125° apart) and 1 S at 1.75 Å", "H1, H2 and H3": "1 C at 1.09 Å", "H4 and H5": "1 N at 1.03 Å, facing 1 N at 1.87 to 1.88 Å (N–H···N 172°)", "N1 and N2": "1 C at 1.29 to 1.32 Å and 1 N at 1.36 Å (C–N–N 113 to 115°)", "N3": "2 H at 1.03 Å (122° apart) and 1 C at 1.33 Å", "S": "2 C at 1.75 Å (88° apart)"}, "lowest_mixture_of_other_formulas": [{"formula": "C3H6N6", "space_group": "P2_1/c", "share_of_atoms": 0.486, "formation_energy_eV_per_atom": -0.23}, {"formula": "(NH4)2S5", "space_group": "P2_1/c", "share_of_atoms": 0.208, "formation_energy_eV_per_atom": -0.3, "structure_is_from": "the Materials Project"}, {"formula": "(NH4)2S", "space_group": "Fm-3m", "share_of_atoms": 0.153, "formation_energy_eV_per_atom": -0.377, "structure_is_from": "OQMD"}, {"formula": "C", "share_of_atoms": 0.153}], "energy_above_that_mixture_meV_per_atom": 193}, "measured": ["Measured at 150 K: a = 8.512 Å, b = 6.569 Å, c = 10.934 Å and β = 117.90° (Lynch, Acta Crystallographica C, 2001; COD 2012267). The relaxed volume is 3.8% smaller. In the measured cell, the relaxed fractional coordinates put every atom but H within 0.09 Å of its measured place, and every H within 0.30 Å. A measured place of H is often rough, above all where it was found with X-rays, which hardly see H and put it too near the atom that it is bonded to.", "Measured: volume 11.26 Å³/atom (150 K, diffraction)."], "structure": {"cell": {"a": 8.332, "b": 6.663, "c": 10.734, "beta": 119.3}, "sites": [["C", "4e", 0.1374, 0.2112, 0.334], ["C", "4e", 0.2268, 0.0182, 0.4004], ["C", "4e", 0.3446, 0.7109, 0.5348], ["H", "4e", -0.0124, 0.1965, 0.279], ["H", "4e", 0.1799, 0.2549, 0.2565], ["H", "4e", 0.1759, 0.1703, 0.9138], ["H", "4e", 0.3708, 0.5555, 0.7081], ["H", "4e", 0.4782, 0.0514, 0.1138], ["N", "4e", 0.3137, 0.5947, 0.8548], ["N", "4e", 0.38, 0.7303, 0.4282], ["N", "4e", 0.394, 0.5539, 0.6227], ["S", "4e", 0.2205, 0.5854, 0.0474]], "relaxed_in": "r²SCAN+rVV10", "before_relaxation": {"source": "a measured one from the Crystallography Open Database", "space_group": "P2_1/c", "cell": {"a": 8.512, "b": 6.569, "c": 10.934, "beta": 117.9}, "sites": [["C", "4e", 0.1385, 0.2161, 0.3334], ["C", "4e", 0.2263, 0.0212, 0.3987], ["C", "4e", 0.3461, 0.7183, 0.5342], ["H", "4e", 0.0102, 0.2048, 0.3008], ["H", "4e", 0.1604, 0.2459, 0.2548], ["H", "4e", 0.1868, 0.1737, 0.9014], ["H", "4e", 0.378, 0.572, 0.698], ["H", "4e", 0.459, 0.02, 0.121], ["N", "4e", 0.3085, 0.5939, 0.8519], ["N", "4e", 0.3774, 0.7301, 0.4277], ["N", "4e", 0.3982, 0.5644, 0.6242], ["S", "4e", 0.2262, 0.5752, 0.0469]]}}, "notes_on_the_results": {"notes": ["DFT reaches this structure both by itself and after a learned potential has taken the relaxation's first steps. No distortion of lower symmetry was looked for, except any that an order of spins or orbitals brings, so the crystal may be unstable against one.", "The strongest bonds, judged by their lengths, form separate C₃H₅N₃S groups, and the shortest contact between those is H–N at 1.87 Å. Between atoms other than H it is N–N at 2.89 Å.", "The relaxed crystal is itself among the listed phases, and the Materials Project or the COD lists a sample in its space group.", "No moments survive from a start with parallel spins.", "The band gap is indirect, from a point near k = (0.5, 0.44, 0) to a point near k = (0, 0.44, 0). The least direct gap lies at a point near k = (0, 0.44, 0). Here k is in the reciprocal axes of the conventional cell."]}, "run_times": {"relaxation_and_ground_state": ["The learned potential PET-MAD, first guess at the structure, which DFT may not use (48 atoms): 32 s on 4 vCPUs (AMD EPYC).", "r²SCAN+rVV10 single point, 2 runs (48 atoms, spin-polarised): 10 s (18 k-points) and 13 s (24 k-points) on 16 vCPUs (AMD EPYC).", "r²SCAN+rVV10 relaxation, 3 runs (48 atoms): from 16 s (80 k-points, 2 steps) to 29 s (18 k-points, 16 steps) on 16 vCPUs (AMD EPYC), summing to 63 s.", "r²SCAN+rVV10 single point with band energies, 3 runs (48 atoms, 24 k-points): from 9 s (bands at 37 k-points) to 15 s (bands at 62 k-points) on 16 vCPUs (AMD EPYC), summing to 36 s.", "Together these used 35 vCPU-minutes."]}}